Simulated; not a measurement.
{"fragment": "OH", "formula": "HO", "face": "NbSi₂(10-12)", "about": "Part of a network of reactions for the thermal atomic layer deposition of NbSi2 on itself. The slab was cut from the crystal at rev-vdW-DF2's lattice (a = 4.810, c = 6.607 Å), and is 7.6 Å thick, with its lowest 52% of atoms held and Si outermost. In rev-vdW-DF2 it had the lowest surface energy, by only 1 to 3%, of 24 endings of 6 low-index faces that aren't polar, each in its smallest cell, at chemical potentials midway between those of the film's equilibria with its two neighbouring solids. In rev-vdW-DF2's tests of this slab with Cl, CO and an adatom, a finer k-mesh than the energies' moved an energy of adsorption by up to 0.006 eV (0.5%), a wider cell (where the site was the same) by 0.01 eV (1.0%), and more held layers by 0.03 eV (2.5%), where the percentages are of those energies' mean size.", "method": "Plane-wave PAW DFT. rev-vdW-DF2 made the structures and vibrations, from starts that learned potentials proposed, and r²SCAN+rVV10, optB88-vdW and RPBE are single points on those structures. optB88-vdW is close kin to rev-vdW-DF2, so their agreement shows little, and RPBE has no dispersion, so it binds large fragments too weakly. A star marks what is adsorbed. Each fragment is alone in its cell on a clean face, where a film that grows is crowded and rough. Energies are electronic, with no zero-point energy unless they say so. The slab is Nb27Si60, with its lowest 45 atoms held, in a cell of 1.53 nm² by 22.5 Å, with a dipole correction. Its k-mesh is 2×2 shifted for structures and 3×3 shifted for energies, which are extrapolated from a Gaussian smearing of 0.2 eV. Each energy had a search for lower electronic states. rev-vdW-DF2's also tested for a magnet, and the other methods have spin only where it found one. Free molecules and solids were relaxed in rev-vdW-DF2 too, in cells and meshes of their own, and each method has one cutoff for them and the slab. Atoms count as bonded within 1.22 times the sum of their covalent radii plus 0.1 Å, and hollows of different stacking aren't told apart. Wavenumbers are with the slab held still, so by the reduced mass the stretch of a bond to one of its atoms is too low, by up to about half where that atom is much the lighter.", "search": "The learned potential PET-MAD relaxed 32 starts, which were made by docking it at random sites. It then tried 16 changes to the lowest. Another learned potential relaxed 48 more starts. DFT relaxed 5 of the proposed structures.", "known_errors": ["Against 9 binding energies of H, O and small molecules on Ru, Rh and Ir, derived from measurements, the mean absolute error was 0.33 eV (29% of the mean size) in rev-vdW-DF2, 0.49 (43%) in r²SCAN+rVV10, 0.33 (29%) in optB88-vdW and 0.29 (25%) in RPBE. In rev-vdW-DF2, all of them were too strong. RPBE's error is mostly that of NH₃ and two alkanes, which it binds too weakly or not at all. In rev-vdW-DF2, 7 differences between them of over 0.2 eV (0.61 on average) were 25% off, and 100% had the right sign. So rev-vdW-DF2 missed our pass mark (0.2 eV and 25%, with differences under 50% off and 85% right in sign). Trends between faces are barely tested. No measured case had a halogen, a precursor or a large ligand, or was on Mo or a compound.", "A random 75 early fragments were searched again, about three times as hard and from another seed. In rev-vdW-DF2 that found a state over 0.1 eV lower (3% of a mean formation energy) in 6 of them, by at most 0.8 eV. The larger ones among them had had about 50 to 65 starts on PET-MAD, where later ones have 112."], "formation_energy_eV": {"reaction": "H2O(g) → OH* + 0.5 H2(g)", "rev-vdW-DF2": -1.25, "r²SCAN+rVV10": -1.38, "optB88-vdW": -1.3, "RPBE": -0.83, "range": "0.55 eV, 46% of their mean size (0.13 eV without RPBE)", "signs": "agree"}, "in_rev-vdW-DF2": {"bonded": "O to 1 Nb and 1 Si", "bonds_to_the_slab_Å": {"O1–Si(s)": [1.75], "O1–Nb(s)": [2.3]}, "own_bonds_Å": {"O1–H2": 0.98}, "bader_charge_e": -0.79, "bader_charges_e": {"O1": -1.37, "H2": 0.58}, "work_function_eV": {"clean": 4.98, "with_it": 4.76}, "d_band_centre_of_the_bonded_atoms_when_clean_eV": 0.64, "largest_move_of_a_slab_atom_Å": 0.17, "wavenumbers_cm-1": "173 278 475 543 791 3602", "poses_and_their_eV_above_it_on_the_structures_mesh": [["O to 1 Nb and 1 Si", 0.0], ["O to 1 Nb and 1 Si", 0.03], ["O to 1 Nb and 1 Si", 0.12], ["O to 2 Nb and 1 Si", 0.29], ["O to 2 Nb", 0.33]], "structure_Å": "O1 0.00 0.00 1.09; H2 -0.38 0.77 1.56; Nb(s) 1.35 0.47 -0.71; Si(s) -1.05 -0.79 -0.06"}, "run_times": ["a search for a fragment's poses with the learned potential PET-MAD (89 atoms): 120 s on 16 vCPUs (AMD EPYC).", "relaxations with a learned potential, and not DFT (89 atoms): 5 s on one shared H100.", "rev-vdW-DF2 relaxation of a slab, 6 runs (87 to 89 atoms): 33 to 103 s each on 16 vCPUs (AMD EPYC, Intel Xeon).", "rev-vdW-DF2 single point on a slab, with a search for lower electronic states, 3 runs (87 to 89 atoms): 16 to 451 s each on 16 vCPUs (AMD EPYC, Intel Xeon).", "r²SCAN+rVV10 single point on a slab, with a search for lower electronic states, 2 runs (87 to 89 atoms): 122 to 126 s each on 16 vCPUs (AMD EPYC).", "optB88-vdW single point on a slab, with a search for lower electronic states, 2 runs (87 to 89 atoms): 36 s each on 16 vCPUs (AMD EPYC).", "RPBE single point on a slab, with a search for lower electronic states, 2 runs (87 to 89 atoms): 31 to 81 s each on 16 vCPUs (AMD EPYC, Intel Xeon).", "rev-vdW-DF2 force constants of an adsorbate by finite differences in the DFT code (89 atoms): 248 s on 16 vCPUs (AMD EPYC)."]}